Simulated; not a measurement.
{"formula": "NiPt3Cu4", "space_group": "Immm", "property": "magnetic moments under pressure", "method": {"name": "r²SCAN, from cells of slightly less and more volume with the shape and atoms relaxed, at 0 K", "program": "dft", "known_error": "In our tests of r²SCAN on three strongly magnetic metals, the net moment's fall with pressure was within 12% of the measured one in two of them, but three times too small in YFe₂, and in 29 crystals whose d ln m/d ln V was 1 or more, another meta-GGA found no magnetic order in half, and typically differed by a factor of two in the rest."}, "notes": ["The values leave out spin–orbit coupling.", "The remaining notes are on the crystal's structure and ground state.", "r²SCAN can give a metal moments that are too large, or that the real one lacks, and can choose the wrong order."], "caution": "The crystal's structure or ground state is in some doubt; see the notes after the results.", "values": {"log_moment_slope_with_log_volume": 1.93, "hydrostatic_bulk_modulus_GPa": 199}, "structure": {"cell": {"a": 3.638, "b": 3.802, "c": 14.971}, "sites": [["Ni", "2a", 0, 0, 0], ["Pt", "2c", 0.5, 0.5, 0], ["Pt", "4j", 0.5, 0, 0.1291], ["Cu", "4i", 0, 0, 0.2508], ["Cu", "4j", 0.5, 0, 0.37]], "relaxed_in": "r²SCAN", "starting_structure": "a calculated one from the Alexandria database"}, "ground_state": {"method": "r²SCAN", "program": "dft", "energy_above_hull_meV_per_atom": 31, "magnetic_order": "antiferromagnetic", "kind_of_order_is_decided_in_this_method": false}, "notes_on_the_results": {"notes": ["With 2% less and more volume (steps of 0.02 in ln V), and the shape and atoms relaxed, in the same magnetic order, the pressure changes by +4.18 and −3.77 GPa, which is a bulk modulus of 199 GPa. Each 1% of volume changes a by 0.40%, b by 0.31% and c by 0.28%.", "The integral of the spin density's size, which is 0.16 μB per atom, changes by −4.06% when squeezed and by +3.68% when stretched, so d ln m/d ln V is 1.93.", "The remaining notes are on the crystal's structure and ground state.", "The magnetic order is undecided, since the lowest states are too close to rank with confidence.", "In its magnetic order, a distortion shifts atoms by up to 0.01 Å, which is averaged out in the structure that is given."]}, "run_times": {"this_property": ["r²SCAN relaxation in a fixed cell, 7 runs (16 atoms, 525 k-points, spin-polarised): from 82 s (1 step) to 4.3 min (4 steps) on 16 vCPUs, summing to 17 min."]}}